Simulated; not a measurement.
{"formula": "FeNiRhIr", "space_group": "Pmm2", "property": "Mössbauer parameters", "of": {"nucleus": "193Ir"}, "method": {"name": "r²SCAN", "program": "dft", "known_error": "These runs use the DFT code's usual PAW data, as the ground state did."}, "notes": ["The hyperfine field rests on the calculated magnetic order, leaves out its orbital and dipolar parts, which can be as large, and isn't given as a value. It has hardly been tested at this nucleus, and may be several times off.", "Spin–orbit coupling is left out, which can move the gradients at and beside Ir. In our tests it moved some heavy elements' by next to nothing, and Bi's in Bi₂Se₃ by over half.", "The gradients are those of the magnetic state, whose order, uneven filling of the orbitals or slight distortion can give a site a gradient or an asymmetry that the structure's symmetry forbids.", "The remaining notes are on the crystal's structure and ground state.", "r²SCAN puts the magnetic metals Cr, Fe and Co too low in energy beside many of their compounds, so one that has been made can seem unstable, most of all where that element is among its competing phases.", "r²SCAN can give a metal moments that are too large, or that the real one lacks, and can choose the wrong order."], "values": {"sites": {"Ir": {"isomer_shift_mm_per_s": 0.7, "quadrupole_splitting_mm_per_s": 1.57, "Vzz_1e21_V_per_m2": 9.95, "asymmetry": 0.38, "Vzz_axis": "along b", "contact_hyperfine_field_T": null}}}, "structure": {"cell": {"a": 2.728, "b": 3.462, "c": 5.408}, "sites": [["Fe", "1a", 0, 0, 0], ["Ni", "1a", 0, 0, 0.4968], ["Rh", "1d", 0.5, 0.5, 0.7455], ["Ir", "1d", 0.5, 0.5, 0.2504]], "relaxed_in": "r²SCAN", "starting_structure": "a calculated one from the Alexandria database"}, "ground_state": {"method": "r²SCAN", "program": "dft", "energy_above_hull_meV_per_atom": 54, "magnetic_order": "antiferromagnetic"}, "notes_on_the_results": {"notes": ["The parameters are for atoms at rest. Velocities are for the γ ray of 73 keV. The splitting has the sign of eQVzz, for the ground level's tabulated quadrupole moment Q of +751 mb (Stone, IAEA, INDC(NDS)-0833, 2021).", "At Ir the calculation gives a contact hyperfine field of zero.", "By Löwdin's projections in the DFT code, Ir's d orbitals hold 8.04 electrons, and dxy + dx²−y² − (dxz + dyz)/2 − dz² is −0.09, with z along the axis of Vzz. These counts move charge from anions to cations, so they compare only between sites with like neighbours, and to about 0.03 electron. A positive imbalance makes Vzz more positive, but uneven p orbitals, which aren't counted, often outweigh it.", "The isomer shift is against Ir metal, from the density at the nucleus by a straight line that is fitted to the measured shifts of 7 sites. So few sites make the known error itself unsure, and five of them are complex ions, which we calculated in salts of our own choice."]}, "run_times": {"this_property": ["r²SCAN single point with electric field gradients (8 atoms, 3,740 k-points, spin-polarised): 93 s on 16 vCPUs (Intel Xeon).", "r²SCAN single point with electric field gradients on a coarser k-mesh as a check (8 atoms, 1,800 k-points, spin-polarised): 72 s on 16 vCPUs (Intel Xeon).", "r²SCAN single point (8 atoms, 882 k-points, spin-polarised): 40 s on 16 vCPUs (AMD EPYC).", "Together these used 55 vCPU-minutes."]}}